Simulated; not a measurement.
{"formula": "GaF3", "space_group": "R-3c", "property": "relaxed structure and ground state", "method": {"name": "r²SCANh", "program": "dft", "in_general": "The crystal is relaxed with density functional theory in a plane-wave PAW code, using r²SCANh, a hybrid of r²SCAN with a tenth of exact exchange, with spin. DFT starts from a learned potential's guess (PET-MAD or PET-OMat) where that lies near the starting structure, and from the starting structure too where the guess goes far. A few collinear magnetic orders are tried wherever a moment survives, and the relaxation keeps the starting symmetry unless such an order lowers it. All this is at 0 K, for perfectly ordered crystals, without zero-point energy, spin–orbit coupling, a Hubbard U or long-range dispersion forces. Here r²SCAN relaxes each crystal first and searches its magnetic orders. r²SCANh then relaxes it again on a coarser k-mesh, and its energy is corrected to the usual mesh by the change that r²SCAN shows between the two. That leaves an error of about 2 meV per atom in an insulator, and up to 20 in a metal. Where both functionals give a crystal no moments and a gap of over 0.15 eV, and r²SCAN shows that the coarser mesh displaces its structure, that is corrected in the same way."}, "values": {"volume_Å3_per_atom": 11.45, "density_g_per_cm3": 4.59, "formation_energy_eV_per_atom": -2.953, "band_gap_eV": 7.48, "least_direct_gap_eV": 7.5, "magnetic_order": "none"}, "structure": {"cell": {"a": 4.928, "c": 13.069}, "sites": [["Ga", "6b", 0, 0, 0], ["F", "18e", 0.3823, 0, 0.25]], "relaxed_in": "r²SCANh", "starting_structure": "a measured one from the Crystallography Open Database", "before_relaxation": {"space_group": "R-3c", "cell": {"a": 5.012, "c": 12.99}, "sites": [["Ga", "6b", 0, 0, 0], ["F", "18e", 0.3924, 0, 0.25]]}}, "measured": ["Measured at an unlisted temperature: a = 5.012 Å and c = 12.990 Å (Zeitschrift für Kristallographie - New Crystal Structures 216, 18, 2001; COD 8100893). The relaxed volume is 2.7% smaller. In the measured cell, the relaxed fractional coordinates put every atom within 0.06 Å of its measured place."], "notes_on_the_results": {"notes": ["Relaxed GaF₃: space group R-3c, 8 atoms in the primitive cell, 11.45 Å³ per atom, 4.59 g/cm³", "Neighbours: Ga has 6 F at 1.88 Å [GaF₆ octahedron]. F has 2 Ga at 1.88 Å (144° apart). The shortest Ga–Ga distance is 3.58 Å.", "Formation energy: −2.953 eV per atom, from α-Ga (space group Cmce) and F₂ molecules.", "Magnetism: no moments.", "r²SCAN had relaxed the crystal to 11.53 Å³ per atom.", "Band gap (r²SCANh): 7.48 eV, indirect, from a point near k = (0.11, 0.11, 0) to Γ. At their nearest, the two edges' k-points lie 0.28 Å⁻¹ apart. The least direct gap is 7.50 eV, at Γ. On this structure r²SCAN's gap is 6.32 eV, and its least direct gap is 6.33 eV. Here k is in the reciprocal axes of the conventional cell."]}, "run_times": {"this_calculation": ["r²SCAN single point, 4 runs (8 atoms): from 3 s (50 k-points) to 6 s (432 k-points) on 4 vCPUs (AMD EPYC), summing to 19 s.", "r²SCAN relaxation (8 atoms, 100 k-points, 6 steps): 7 s on 4 vCPUs (AMD EPYC).", "r²SCANh relaxation (8 atoms, 50 k-points, 4 steps): 32 s on 16 vCPUs (AMD EPYC).", "r²SCAN single point with band energies, 2 runs (8 atoms, 100 k-points): 2 s (bands at 11 k-points) and 9 s (bands at 102 k-points) on 4 vCPUs.", "r²SCANh single point with band energies (8 atoms, 4×4×4 k-mesh, bands at 2 k-points): 20 s on 16 vCPUs (Intel Xeon).", "Together these used 16 vCPU-minutes."]}}